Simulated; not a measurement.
{"formula": "LiTi(CO3)(PO4)", "space_group": "P2_1", "property": "relaxed structure and formation energy", "method": {"name": "r²SCAN", "program": "dft", "known_error": "On oxides and halides in our tests, it missed measured formation enthalpies by 0.07 eV per atom and volumes by 1% on average. Its competing phases and elements may have used any of our builds. Put on one zero, their energies agreed within 0.13 meV per atom in nine of ten, but about one magnetic run in fifty ended in another state."}, "notes": ["A learned potential took the relaxation's first steps, and DFT finished it. No distortion of lower symmetry was looked for, except any that an order of spins or orbitals brings, so the crystal may be unstable against one.", "The hull is built from a list of measured and predicted phases of these elements, in the same method. Most of those were relaxed by a learned potential and then loosely by DFT, which in a few left the potential's cell as it was.", "In our tests the cohesive energies of 22 transition metals missed by 0.4 eV per atom on average, and a compound carries its elements' errors in proportion.", "A label such as O1 counts that element's sites, in the structure's order.", "The relaxed crystal is itself among the listed phases, one from the Materials Project.", "In a wide-gap oxide of Ti, V, Nb, Ta, Mo or W, the gap in r²SCAN is typically 0 to 15% below the measured edge of absorption, by our tests."], "structure": {"cell": {"a": 5.649, "b": 6.268, "c": 8.445, "beta": 93.9}, "sites": [["Li", "2a", 0.254, 0, 0.3379], ["Ti", "2a", 0.2085, 0.3928, 0.8375], ["C", "2a", 0.2567, 0.346, 0.5544], ["P", "2a", 0.2643, 0.8941, 0.9589], ["O", "2a", 0.0528, 0.3789, 0.6166], ["O", "2a", 0.13, 0.8991, 0.1113], ["O", "2a", 0.1974, 0.6969, 0.8593], ["O", "2a", 0.1968, 0.0899, 0.8582], ["O", "2a", 0.2851, 0.2829, 0.4205], ["O", "2a", 0.4306, 0.3818, 0.6651], ["O", "2a", 0.4687, 0.3938, 0.9935]], "relaxed_in": "r²SCAN", "before_relaxation": {"source": "a calculated one from the Materials Project", "space_group": "P2_1", "cell": {"a": 5.686, "b": 6.336, "c": 8.592, "beta": 93.12}, "sites": [["Li", "2a", 0.2478, 0, 0.3348], ["Ti", "2a", 0.2137, 0.3787, 0.838], ["C", "2a", 0.2622, 0.3406, 0.5553], ["P", "2a", 0.2644, 0.8804, 0.9563], ["O", "2a", 0.0577, 0.3704, 0.6205], ["O", "2a", 0.1232, 0.8866, 0.1058], ["O", "2a", 0.2031, 0.6838, 0.8572], ["O", "2a", 0.2039, 0.0755, 0.8552], ["O", "2a", 0.2886, 0.2827, 0.4208], ["O", "2a", 0.4369, 0.3724, 0.664], ["O", "2a", 0.47, 0.3797, 0.9924]]}}, "values": {"formation_energy_eV_per_atom": -2.393, "energy_above_hull_meV_per_atom": 46, "cohesive_energy_eV_per_atom": 5.77, "band_gap_eV": 3.39, "gap_is_direct": false, "least_direct_gap_eV": 3.47, "density_g_per_cm3": 2.34, "volume_Å3_per_atom": 13.56, "magnetic_order": "none", "dimensions_of_bonding": 3, "is_polar": true, "nearest_neighbours_Å": {"C–O": 1.22, "P–O": 1.53, "Li–O": 1.91, "Ti–O": 1.91}, "neighbours": {"Li": "4 O at 1.91 to 2.09 Å [LiO₄, with angles of 79 to 133°]", "Ti": "6 O at 1.91 to 2.01 Å", "C": "3 O (1 at 1.22, 1 at 1.31 and 1 at 1.33 Å)", "P": "4 O (3 at 1.53 and 1 at 1.54 Å)", "O1 and O6": "1 C at 1.31 to 1.33 Å, 1 Li at 1.93 to 1.95 Å and 1 Ti at 1.99 to 2.01 Å", "O2": "1 P at 1.54 Å, 1 Ti at 1.99 Å and 1 Li at 2.09 Å", "O3, O4 and O7": "1 P at 1.53 Å and 1 Ti at 1.91 to 1.92 Å (P–O–Ti 147 to 152°)", "O5": "1 C at 1.22 Å and 1 Li at 1.91 Å"}, "shortest_distances_of_other_pairs_Å": {"Li–Ti": 2.99}, "lowest_mixture_of_other_formulas": [{"formula": "LiTiO(PO4)", "space_group": "Pnma", "share_of_atoms": 0.727, "formation_energy_eV_per_atom": -2.842, "structure_is_from": "the Materials Project"}, {"formula": "CO2", "space_group": "Pa-3", "share_of_atoms": 0.273, "formation_energy_eV_per_atom": -1.365, "structure_is_from": "the Materials Project"}], "energy_above_that_mixture_meV_per_atom": 46}, "notes_on_the_results": {"notes": ["Through its 4 O, Li shares an edge with 1 Ti, and corners with 1 Ti, 3 C and 1 P. Through its 6 O, Ti shares edges with 1 Li and 1 C, and corners with 1 Li and 4 P. Through its 3 O, C shares an edge with 1 Ti, and corners with 3 Li. Through its 4 O, P shares corners with 1 Li and 4 Ti.", "The formation energy is relative to bcc Li, ω-Ti (lower in r²SCAN than its usual form), graphite, black P (measured enthalpies usually start from red P or else from white P, which lies higher) and O₂ molecules.", "Another structure of this formula, one from the Materials Project in space group P2_1/m, is level with the crystal, and its volume is about 10% smaller.", "No moments survive from a start with parallel spins.", "The band gap is indirect, from Γ to a point near k = (0.4, 0.45, −0.11). The least direct gap lies at a point near k = (0.33, 0.4, −0.11). Here k is in the reciprocal axes of the conventional cell."]}, "run_times": {"relaxation_and_ground_state": ["The learned potential PET-MAD, first guess at the structure, which DFT may not use (22 atoms): 20 s on 4 vCPUs (AMD EPYC).", "r²SCAN single point (22 atoms, 36 k-points, spin-polarised): 10 s on 16 vCPUs (Intel Xeon).", "r²SCAN single point (22 atoms, 126 k-points): 51 s on 4 vCPUs (Intel Xeon Platinum 8375C).", "r²SCAN relaxation (22 atoms, 36 k-points, 7 steps): 13 s on 16 vCPUs (Intel Xeon).", "r²SCAN single point with band energies (22 atoms, 36 k-points, bands at 95 k-points): 30 s on 16 vCPUs (Intel Xeon Platinum 8375C).", "r²SCAN single point with band energies, 2 runs (22 atoms, 36 k-points): 31 s (bands at 25 k-points) and 64 s (bands at 54 k-points) on 4 vCPUs.", "Together these used 25 vCPU-minutes."]}}